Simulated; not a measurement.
{"formula": "Sr2MgMoO6", "space_group": "I4/m", "property": "point defect", "of": {"defect": "O vacancy", "site": ["O", "8h", 0.2239, 0.2946, 0]}, "method": {"name": "HSE06 supercell at one k-point, with the atoms held where r²SCAN left them after a search in PBEsol, and corrected for its size", "program": "VASP 6.6.1, with our DFT code for the band gap and the permittivities, and pydefect 0.10.1 for the correction", "known_error": "Seven anion vacancies' levels were 0.5 eV from measured ones on average."}, "notes": ["In such a compound of Mo, HSE06's gap may be too wide as well as too narrow, and the levels' depths err with it.", "The remaining notes are on the crystal's structure and ground state.", "A measured crystal that otherwise matches it is reported with a distortion to a lower symmetry, which the calculated one lacks.", "The gap in r²SCAN is typically 20 to 30% too narrow, by our tests."], "caution": "Some of these results are doubtful; see the notes after them.", "values": {"host_band_gap_eV": 3.54, "stable_charges": null, "transition_levels": [{"charges": "+2/+1", "above_valence_band_eV": null, "below_conduction_band_eV": null}, {"charges": "+1/0", "above_valence_band_eV": null, "below_conduction_band_eV": null}]}, "structure": {"cell": {"a": 5.559, "c": 7.959}, "sites": [["Sr", "4d", 0, 0.5, 0.25], ["Mg", "2a", 0, 0, 0], ["Mo", "2b", 0, 0, 0.5], ["O", "4e", 0, 0, 0.259], ["O", "8h", 0.2239, 0.2946, 0]], "relaxed_in": "r²SCAN", "starting_structure": "a measured one from the Crystallography Open Database"}, "ground_state": {"method": "r²SCAN", "program": "our DFT code", "energy_above_hull_meV_per_atom": 0, "magnetic_order": "none"}, "notes_on_the_results": {"notes": ["Charges from +2 to 0 were calculated, in a supercell of 60 atoms whose images lie 9.6 Å apart. There, at one mean-value k-point, away from Γ, VASP relaxed eight defect structures with PBEsol, and then, with r²SCAN, the best at each charge that the defect held. A relaxation stops, often at its first step in the second functional, once it is predicted to gain under 4 meV more in the first or 8 meV in the second, and that gain is counted. One that runs out of steps may have up to 50 meV left. The size correction (after Kumagai and Oba) uses a static permittivity of 21 to 25 by axis. Of three sites it is on the one that is lowest at a charge of +2, by 0.02 and 0.06 eV in PBEsol. Its other charges were started only there, and on another site its levels may differ.", "VASP then ran HSE06 on two of the defect's structures and on the perfect cell, with the atoms held. Those are the states that were stable in r²SCAN or might become so, and the hybrid hasn't tested any other charge. The valence-band top is the perfect cell's highest level, moved by r²SCAN's step from its k-point to the true top, and the gap of 3.5 eV is HSE06's by our DFT code.", "As the Fermi level rises through the gap, the defect's charge seems to go from +2 to +1, then 0. (+2/+1) isn't settled: at a charge of +1, the study in r²SCAN, with self-interaction taken out, traps its electron, and the hybrid binds it less than that study does, and by under 0.6 eV if at all, on a structure from that study. (+1/0) isn't settled: at a charge of +1, the study in r²SCAN, with self-interaction taken out, traps its electron, and the hybrid binds it less than that study does, and by under 0.6 eV if at all, on a structure from that study. It isn't known whether the defect can turn negative.", "Counting from the valence-band top, the study from r²SCAN's energies, in the same gap, has (+2/+1) at 2.56 eV; (+1/0) not settled. That study's energy at a charge of +1 isn't plain r²SCAN's, whose self-interaction tends to spread a carrier. The trapped electron's energy is taken from its orbital, as calculated in the same structure without that carrier.", "At a charge of +2, its nearest Mo (at first 1.91 Å away) moves about 0.2 Å outwards, and its nearest Mg (at first 2.06 Å away) moves about 0.15 Å outwards.", "With self-interaction taken out, the study in r²SCAN traps an electron 0.98 eV from the conduction-band bottom, at a charge of +1. Methods can differ by half an eV or more on such a carrier, even on one structure.", "These further numbers aren't settled. A state at a charge of +1 isn't counted, since a carrier is bound less than in r²SCAN with its self-interaction taken out. If it is counted, then by HSE06's own states, at +2 and +1, (+2/+1) lies 0.52 eV below the conduction-band bottom.", "The remaining notes are on the crystal's structure and ground state.", "The crystal's relaxation began in space group P-1 with 10 atoms in the primitive cell, and ended within 0.03 Å of the higher symmetry of space group I4/m."]}, "run_times": {"this_property": ["Our DFT code, r²SCAN single point (10 atoms, 4×4×4 k-mesh): 7 s on 4 vCPUs (AMD EPYC).", "Our DFT code, r²SCAN single point (10 atoms, 7×7×7 k-mesh): 10 s on 16 vCPUs (AMD EPYC).", "Our DFT code, HSE06 single point with band energies (10 atoms, 4×4×4 k-mesh, bands at 1 k-point): 35 s on 16 vCPUs (AMD EPYC).", "Our DFT code, r²SCAN single point with band energies (10 atoms, 210 k-points, bands at 4 k-points): 16 s on 4 vCPUs (AMD EPYC).", "Our DFT code, r²SCAN DFPT Γ-point phonons, permittivity and Born charges with their ground state (10 atoms, 5×5×5 k-mesh, further k-points of its own for the field's response): 34 s on 16 vCPUs (AMD EPYC).", "pydefect, finite-size charge corrections, 11 runs: 2 to 3 s each on 4 vCPUs (AMD EPYC), summing to 25 s.", "Its runs, timed or not, include those on the perfect crystal, and the semilocal search for the defect's structures."]}}